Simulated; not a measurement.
{"formula": "Pd8In2P", "space_group": "P4/mmm", "property": "optical response and colour of a metal", "method": {"name": "r²SCAN", "program": "dft", "known_error": "In our tests on 21 metals, its reflectance near 633 nm missed the measured one by 4 percentage points in the median, but by 19 to 28 in copper, TiN and AuAl₂, and in an earlier test by 38 in VN."}, "notes": ["The spectrum is that of independent particles, without local fields or spin–orbit coupling. The free electrons' damping isn't calculated, but taken as 0.1 eV. The transitions between bands are smeared by 0.1 eV, and their lifetimes, which would smooth peaks and dips, are left out.", "A reflectance is a flat surface's at normal incidence, and the colour is that of its mirror reflection in daylight. They and ε are means over polarisations. The film is free-standing and has that mean ε, and the sunlight is AM1.5G. The sphere is far smaller than the wavelength, and a value for a range is a mean over photon energy.", "The lowest plasmon is taken as the first energy at which ε₁ rises through zero with an ε₂ under 2, or under 5 if that zero is sharp."], "values": {"unscreened_plasma_energy_of_free_electrons_eV": 3.74, "least_unscreened_plasma_energy_over_polarisations_eV": 2.82, "polarisation_of_plasmon_and_onset": "across c", "lowest_plasmon_eV": null, "interband_onset_eV": null, "reflectance_percent": {"450 nm": 57, "550 nm": 64, "633 nm": 66, "650 nm": 67}, "permittivity_at_633_nm": {"ε1": -11, "ε2": 25}, "interband_ε2": {"0.5 eV": 40, "0.75 eV": 38, "1 eV": 51, "1.25 eV": 50, "1.5 eV": 34, "2 eV": 23, "3 eV": 11, "5 eV": 5.3}, "plasmonic_quality_−ε1/ε2_at_633_nm": 0.43, "colour_CIELAB": {"L*": 84, "a*": 0, "b*": 6, "C*": 6}, "sunlight_absorbed_by_an_opaque_piece_percent": 36, "daylight_through_a_10_nm_film_percent": 21, "width_of_hyperbolic_range_eV": 0.0, "absorption_of_a_small_sphere_in_water_um2_per_um3": {"400 to 700 nm": 17, "700 to 1350 nm": 3.5}, "mean_interband_ε2_from_800_to_2500_nm": 43}, "structure": {"cell": {"a": 3.958, "c": 11.005}, "sites": [["Pd", "2e", 0, 0.5, 0.5], ["Pd", "2g", 0, 0, 0.3149], ["Pd", "4i", 0, 0.5, 0.1268], ["In", "2h", 0.5, 0.5, 0.3164], ["P", "1a", 0, 0, 0]], "relaxed_in": "r²SCAN", "starting_structure": "a guess, made by putting other elements into a structure that a learned potential had relaxed, and scaling its cell"}, "ground_state": {"method": "r²SCAN", "program": "dft", "energy_above_hull_meV_per_atom": 6, "magnetic_order": "none"}, "notes_on_the_results": {"notes": ["The free electrons' plasma energy is 3.74 eV (4.1 across c and 2.8 along c). The plasmon is given for light polarised across c, where the crystal conducts best. That polarisation's ε₁ first rises through zero at 0.66 eV, but with an ε₂ of 36 that is too damped to count as a plasmon. That polarisation has no plasmon up to 24 eV.", "Up to 8 eV, the mean ε₂ of the transitions between bands has a local peak of 56 at 1.1 eV. For light polarised across c, the ε₂ of the transitions between bands is already over 1 at 0.3 eV, the lowest energy that is looked at, so no onset is given.", "At 633 nm, depending on the polarisation, it reflects 69% across c and 62% along c, a contrast of 7 points.", "The absorption of a small sphere of it in water has no strong, clear peak between 0.5 and 5 eV, but rises to 80 μm² per μm³ by 5 eV. The sphere's plasmon needs ε₁ near −3.5 and a small ε₂.", "From 5.47 eV to 5.92 eV, ε₁ is negative for one polarisation and positive for another, and that is the widest of several such stretches. But to count as hyperbolic it has to be larger in size than ε₂ in both, and no such range is 0.05 eV wide. Within that stretch it comes nearest at 5.54 eV, where ε is −0.32 + 4.9i across c and 0.29 + 4.5i along c."]}, "run_times": {"this_property": ["r²SCAN single point with independent-particle optics (11 atoms, 384 k-points, 192-point k-mesh for the optics, 182 bands, k·p interpolation between the k-points): 3.0 min on 4 vCPUs (Intel Xeon)."]}}